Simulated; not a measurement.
{"formula": "RbEuCl3", "space_group": "R3c", "property": "refractive index and optical absorption", "method": {"name": "r²SCAN+rVV10 by independent particles, moved to HSE06's gap, without excitons, local fields, phonons or spin–orbit coupling", "program": "dft", "known_error": "We have no test on magnets, and in our tests on 54 other crystals with direct gaps over 1.2 eV, it missed the refractive index measured below the gap by 3% on average."}, "notes": ["The onsets share the error of HSE06's gap. In our tests on three rock-salt chalcogenides of divalent europium, HSE06's gap was 1 to 1.5 eV narrower than the measured one, and we have no test on its other compounds.", "The remaining notes are on the crystal's structure and ground state.", "r²SCAN can make the volume of a compound of divalent Eu 5% too small.", "r²SCAN puts europium's filled 4f states too high, so the real gap may be much wider than r²SCAN's.", "r²SCAN+rVV10 can choose the wrong magnetic order, or give one to a crystal that really has none."], "caution": "Some of these results are doubtful; see the notes after them.", "values": {"refractive_index_at_long_wavelengths": 1.63, "electronic_permittivity": 2.65, "refractive_index_at_589_nm": 1.66, "refractive_index_at_589_nm_by_polarisation": {"across c": 1.66, "along c": 1.65}, "birefringence_at_long_wavelengths": 0.011, "birefringence_at_589_nm": 0.012, "abbe_number": 26, "onset_of_direct_absorption_at_1_per_μm_eV": 3.74, "onset_above_band_gap_eV": 0.68, "onset_of_direct_absorption_at_10_per_μm_eV": 3.94, "direct_absorption_at_589_nm_per_μm": 0, "efficiency_of_an_ideal_solar_cell_0.5_μm_thick_by_direct_absorption_percent": 1.1}, "structure": {"cell": {"a": 7.804, "c": 18.766}, "sites": [["Rb", "6a", 0, 0, 0], ["Eu", "6a", 0, 0, 0.2323], ["Cl", "18b", 0.0855, 0.3473, 0.3072]], "relaxed_in": "r²SCAN+rVV10", "starting_structure": "a calculated one from the Open Quantum Materials Database"}, "ground_state": {"method": "r²SCAN+rVV10", "program": "dft", "energy_above_hull_meV_per_atom": 53, "magnetic_order": "ferromagnetic"}, "notes_on_the_results": {"notes": ["Every transition is moved up by 2.04 eV, which makes the least direct gap 3.06 eV, as in HSE06. That is also its band gap.", "The transition across r²SCAN+rVV10's least direct gap, at Γ, is weak: its Kane energy 2|p|²/m is 0.04 eV, as a mean over polarisations (0.06 across c and 0.00 along c). That is summed over the 3 transitions within about 0.03 eV of the lowest. No transition at that point up to 3.0 eV higher has a mean Kane energy of 1 eV.", "Direct absorption that is under 1 per μm, but can still matter in a thick piece, begins at the least direct gap of 3.06 eV.", "The polarisations' onsets lie close together: their spread, from where one reaches 1 per μm to where all do, is 0.03 eV.", "Up to 10 eV, the mean ε₂, smoothed, has peaks of 1.4 at 4.1 eV, 0.23 at 6.1 eV and 3.8 at 9.7 eV.", "Sunlight (AM1.5G) offers 1.6 mA/cm² above the band gap of 3.06 eV, of which a film 500 nm thick on a mirror, with no reflection at its front, absorbs 0.5. With only the radiative loss of a perfect absorber with that gap, a film's efficiency would be 1.1%. That is as uncertain as the absorption near the edge.", "The shift exceeds the gap that it corrects, so the strength of the absorption near the edge is uncertain. Where that absorption is strong, the index is uncertain too, even at long wavelengths. In a magnet one shift for all transitions is crude, and those within an ion's own shell, which colour many such crystals, are missing. r²SCAN+rVV10 misplaces the f levels of Eu, so the transitions from or to them are unreliable.", "The remaining notes are on the crystal's structure and ground state.", "Another structure of this formula, one built by analogy with a form of RbSrCl₃, in space group Pnma, lies 15 meV per atom below the crystal."]}, "run_times": {"this_property": ["HSE06 single point (10 atoms, 3×3×3 k-mesh, spin-polarised): 64 s on 16 vCPUs (AMD EPYC).", "r²SCAN+rVV10 single point with independent-particle optics, 2 runs (10 atoms, 128 k-points, spin-polarised): 47 s (1 k-point for the optics, 41 empty bands) and 5.7 min (82 empty bands) on 16 vCPUs (AMD EPYC).", "Together these used 2.0 vCPU-hours."]}}